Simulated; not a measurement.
{"formula": "PbO", "space_group": "Fmm2", "property": "spin–orbit splittings at the band edges", "method": {"name": "r²SCAN with spin–orbit coupling", "program": "dft", "known_error": "In our tests on 11 semiconductors with no atom heavier than tellurium, r²SCAN's split-off energies were typically 5% under the measured ones (in Carrier and Wei, arXiv:cond-mat/0403409), while its gaps are usually too narrow, and its spin splittings have had only one test against measurement (Sakano et al., arXiv:1205.3005)."}, "notes": ["The bands, and so the gap, were made self-consistent with spin–orbit coupling, with no atom moved.", "Coordinates of k are in the reciprocal axes of the conventional cell.", "The remaining notes are on the crystal's structure and ground state.", "The gap in r²SCAN+rVV10 is typically 20 to 30% too narrow, by our tests.", "With spin–orbit coupling a gap in r²SCAN+rVV10 is usually too narrow, so it needn't be nearer the real one than the gap without."], "caution": "The crystal's structure or ground state is in some doubt; see the notes after the results.", "values": {"r²SCAN_gap_without_the_coupling_eV": 2.18, "r²SCAN_gap_with_the_coupling_eV": 2.04, "valence_top_at": "Γ", "conduction_bottom_at": "near k = (0.43, 0.01, 0.45)", "valence_spin_splitting_meV": 0, "valence_spin_splitting_coefficient_α_eV_Å": "under 0.05", "conduction_spin_splitting_meV": 120}, "measured": ["Measured on PbO (phase not stated): band gap 2.76 eV.", "Measured on PbO (tetragonal, P4/nmm): band gap 1.9 eV (indirect).", "Measured on PbO (phase not stated): band gap 2.8 eV."], "structure": {"cell": {"a": 4.869, "b": 13.786, "c": 5.052}, "sites": [["Pb", "8c", 0, 0.1493, 0], ["O", "8c", 0, 0.1909, 0.447]], "relaxed_in": "r²SCAN+rVV10", "starting_structure": "a calculated one from the Open Quantum Materials Database"}, "ground_state": {"method": "r²SCAN+rVV10", "program": "dft", "energy_above_hull_meV_per_atom": 69, "magnetic_order": "none"}, "notes_on_the_results": {"notes": ["Without the coupling, neither edge is a threefold level that lies clear of the other bands, so no split-off energy is given.", "Spins at the valence edge: the band's two branches lie within 1 meV of each other. Near Γ they have no splitting that is linear in k, or one with a coefficient under 0.05 eV Å. The fit gives about 0.032, which is too small to be resolved here.", "Spins at the conduction edge: the band's two branches lie 125 meV apart, with their spins along [0 1 0]. The edge is a valley away from the k-points at which time reversal makes them meet, so it has no linear coefficient. Of such points the band comes nearest to the edge at the zone-boundary point k = (0.5, 0.5, 0.5), 212 meV higher, near which its branches part by 2αk, with α of 0.65 eV Å roughly along [3 1 2], 0.31 roughly along [1 0 −3], and next to nothing at right angles to both.", "The remaining notes are on the crystal's structure and ground state.", "The crystal lies 69 meV per atom above another structure of this formula, a measured one (COD 9012701) in space group P4/nmm."]}, "run_times": {"this_property": ["r²SCAN single point, 2 runs (4 atoms): 4 s (100 k-points) and 10 s (432 k-points) on 4 vCPUs (AMD EPYC).", "r²SCAN single point with band energies, 3 runs (4 atoms, 100 k-points): from 4 s (bands at 30 k-points) to 9 s (bands at 111 k-points) on 4 vCPUs (AMD EPYC), summing to 19 s.", "r²SCAN+SOC single point with band energies (4 atoms, 100 k-points, with a search for the band edges over many further k-points): 8 s on 16 vCPUs (AMD EPYC).", "Together these used 4.3 vCPU-minutes."]}}